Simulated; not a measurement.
{"formula": "Nb4SiC2P", "space_group": "P-6m2", "property": "relaxed structure and formation energy", "method": {"name": "r²SCAN", "program": "dft", "known_error": "On alloys and other crystals with few anions or none in our tests, it missed measured formation enthalpies by 0.05 eV per atom and volumes by 1.5% on average. Its competing phases and elements may have used any of our builds. Put on one zero, their energies agreed within 0.13 meV per atom in nine of ten, but about one magnetic run in fifty ended in another state."}, "notes": ["A learned potential took the relaxation's first steps, and DFT finished it. No distortion of lower symmetry was looked for, except any that an order of spins or orbitals brings, so the crystal may be unstable against one.", "The hull is built from a list of measured and predicted phases of these elements, in the same method. Most of those were relaxed by a learned potential and then loosely by DFT, which in a few left the potential's cell as it was.", "In our tests the cohesive energies of 22 transition metals missed by 0.4 eV per atom on average, and a compound carries its elements' errors in proportion.", "The states at the Fermi level are averaged over about 0.1 eV.", "A label such as Nb1 counts that element's sites, in the structure's order.", "Our list of phases has no other structure of this formula, so none was compared."], "structure": {"cell": {"a": 3.281, "c": 11.842}, "sites": [["Nb", "2g", 0, 0, 0.3537], ["Nb", "2h", "1/3", "2/3", 0.1562], ["Si", "1a", 0, 0, 0], ["C", "2i", "2/3", "1/3", 0.2536], ["P", "1d", "1/3", "2/3", 0.5]], "relaxed_in": "r²SCAN", "before_relaxation": {"source": "a calculated one from the Open Quantum Materials Database", "space_group": "P-6m2", "cell": {"a": 3.282, "c": 11.96}, "sites": [["Nb", "2g", 0, 0, 0.354], ["Nb", "2h", "1/3", "2/3", 0.1565], ["Si", "1a", 0, 0, 0], ["C", "2i", "2/3", "1/3", 0.2537], ["P", "1d", "1/3", "2/3", 0.5]]}}, "values": {"formation_energy_eV_per_atom": -0.748, "energy_above_hull_meV_per_atom": 42, "cohesive_energy_eV_per_atom": 6.87, "band_gap_eV": 0.0, "states_at_fermi_level_per_eV_per_atom": 0.32, "unenhanced_sommerfeld_coefficient_mJ_per_K2_per_mol_of_atoms": 0.76, "density_g_per_cm3": 6.84, "volume_Å3_per_atom": 13.8, "magnetic_order": "none", "dimensions_of_bonding": 3, "is_polar": false, "nearest_neighbours_Å": {"Nb–C": 2.22, "Nb–P": 2.57, "Nb–Si": 2.65}, "neighbours": {"Nb1": "3 C at 2.23 Å, 3 P at 2.57 Å and 10 Nb (3 at 3.01, 6 at 3.28 and 1 at 3.47 Å) [NbC₃P₃ octahedron, angles 79 to 94°]", "Nb2": "3 C at 2.22 Å, 3 Si at 2.65 Å and 9 Nb (3 at 3.01 and 6 at 3.28 Å)", "Si": "6 Nb at 2.65 Å [trigonal prism]", "C": "6 Nb (3 at 2.22 and 3 at 2.23 Å)", "P": "6 Nb at 2.57 Å"}, "shortest_distances_of_other_pairs_Å": {"Si–Si": 3.28}, "lowest_mixture_of_other_formulas": [{"formula": "Nb3CP2", "space_group": "P6_3/mmc", "share_of_atoms": 0.375, "formation_energy_eV_per_atom": -0.986, "structure_is_from": "our own calculations"}, {"formula": "Nb6C5", "space_group": "C2/m", "share_of_atoms": 0.301, "formation_energy_eV_per_atom": -0.699, "structure_is_from": "the Materials Project"}, {"formula": "Nb10Si6C", "space_group": "P-31m", "share_of_atoms": 0.252, "formation_energy_eV_per_atom": -0.747, "structure_is_by_analogy": true}, {"formula": "SiC", "space_group": "P6_3mc", "share_of_atoms": 0.072, "formation_energy_eV_per_atom": -0.3, "structure_is_from": "the Materials Project"}], "energy_above_that_mixture_meV_per_atom": 42}, "notes_on_the_results": {"notes": ["Through its 3 C and 3 P, Nb1 shares a face with 1 Nb, edges with 9 Nb, and corners with 9 Nb (Nb–C/P–Nb 137 to 179°). Through its 3 C, Nb2 shares edges with 3 Nb, and corners with 9 Nb (Nb–C–Nb 95 to 179°). That count leaves out Si.", "The formation energy is relative to bcc Nb, diamond Si, graphite and black P (measured enthalpies usually start from red P or else from white P, which lies higher).", "No lower state came from starting with parallel spins."]}, "run_times": {"relaxation_and_ground_state": ["The learned potential PET-MAD, first guess at the structure, which DFT may not use (8 atoms): 10 s on 4 vCPUs (Intel Xeon).", "r²SCAN single point, 5 runs (8 atoms): from 14 s (363 k-points, light settings) to 29 s (1,125 k-points) on 4 vCPUs (Intel Xeon), summing to 96 s.", "r²SCAN relaxation (8 atoms, 484 k-points, 5 steps): 18 s on 4 vCPUs (Intel Xeon).", "r²SCAN single point with band energies (8 atoms, 576 k-points, bands at 184 k-points): 19 s on 4 vCPUs (Intel Xeon).", "Together these used 9.5 vCPU-minutes."]}}